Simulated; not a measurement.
{"formula": "Sr6In2Ga", "space_group": "Fmmm", "property": "Bader charges", "method": {"name": "r²SCAN, with Bader's analysis of the density", "program": "our DFT code", "known_error": "In our tests on over 100 crystals, our DFT code's and VASP's mean charges of an element differed by 0.01 e in the median, and by about 0.3 e at most, in perchlorates, where our DFT code's match a calculation with all the electrons."}, "notes": ["A Bader charge is not an oxidation state: in a salt it's usually smaller, and in an alloy it also counts how the atoms share the space.", "Our own script averages the atoms' charges, and gives any maximum of the density on a bond between two like atoms of a non-metal or metalloid to those atoms.", "Electrons between the atoms, as in an electride, count as an atom's unless the density has a maximum there."], "values": {"mean_charges_e": {"Sr": 1.07, "In": -2.12, "Ga": -2.19}, "mean_basin_volumes_Å3": {"Sr": 29.3, "In": 62.2, "Ga": 57.9}}, "structure": {"cell": {"a": 5.72, "b": 14.574, "c": 17.175}, "sites": [["Sr", "8h", 0, 0.372, 0], ["Sr", "16m", 0, 0.1336, 0.1621], ["In", "8i", 0, 0, 0.3291], ["Ga", "4a", 0, 0, 0]], "relaxed_in": "r²SCAN", "starting_structure": "a calculated one from the Alexandria database"}, "ground_state": {"method": "r²SCAN", "program": "our DFT code", "energy_above_hull_meV_per_atom": 62, "magnetic_order": "none"}, "run_times": {"this_property": ["Our DFT code, r²SCAN single point with Bader charges (9 atoms, 324 k-points): 37 s on 4 vCPUs (Intel Xeon)."]}}